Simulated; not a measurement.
{"formula": "Ca2Ni2Zn15", "space_group": "R-3m", "property": "relaxed structure and formation energy", "method": {"name": "r²SCAN", "program": "dft", "known_error": "On alloys and other crystals with few anions or none in our tests, it missed measured formation enthalpies by 0.05 eV per atom and volumes by 1.5% on average. Its competing phases and elements may have used any of our builds. Put on one zero, their energies agreed within 0.13 meV per atom in nine of ten, but about one magnetic run in fifty ended in another state."}, "notes": ["A learned potential took the relaxation's first steps, and DFT finished it. No distortion of lower symmetry was looked for, except any that an order of spins or orbitals brings, so the crystal may be unstable against one.", "The hull is built from a list of measured and predicted phases of these elements, in the same method. Most of those were relaxed by a learned potential and then loosely by DFT, which in a few left the potential's cell as it was.", "In our tests the cohesive energies of 22 transition metals missed by 0.4 eV per atom on average, and a compound carries its elements' errors in proportion.", "The states at the Fermi level are averaged over about 0.1 eV.", "A label such as Zn1 counts that element's sites, in the structure's order.", "The formation energy is relative to fcc Ca, ferromagnetic fcc Ni and hcp Zn.", "Our list of phases has no other structure of this formula, so none was compared."], "structure": {"cell": {"a": 8.843, "c": 12.857}, "sites": [["Ca", "6c", 0, 0, 0.3363], ["Ni", "6c", 0, 0, 0.098], ["Zn", "9d", 0.5, 0, 0.5], ["Zn", "18f", 0.2839, 0, 0], ["Zn", "18h", 0.1651, 0.8349, 0.1807]], "relaxed_in": "r²SCAN", "before_relaxation": {"source": "a calculated one from the Alexandria database", "space_group": "R-3m", "cell": {"a": 8.952, "c": 13.142}, "sites": [["Ca", "6c", 0, 0, 0.3353], ["Ni", "6c", 0, 0, 0.0984], ["Zn", "9d", 0.5, 0, 0.5], ["Zn", "18f", 0.2847, 0, 0], ["Zn", "18h", 0.1653, 0.8347, 0.1826]]}}, "values": {"formation_energy_eV_per_atom": -0.2, "energy_above_hull_meV_per_atom": 62, "cohesive_energy_eV_per_atom": 2.07, "band_gap_eV": 0.0, "states_at_fermi_level_per_eV_per_atom": 0.3, "unenhanced_sommerfeld_coefficient_mJ_per_K2_per_mol_of_atoms": 0.7, "density_g_per_cm3": 6.74, "volume_Å3_per_atom": 15.27, "magnetic_order": "none", "dimensions_of_bonding": 3, "is_polar": false, "nearest_neighbours_Å": {"Zn–Zn": 2.51, "Ni–Ni": 2.52, "Ca–Ni": 3.06}, "neighbours": {"Ca": "1 Ni at 3.06 Å and 18 Zn at 3.19 to 3.44 Å", "Ni": "1 Ni at 2.52 Å, 12 Zn (3 at 2.70, 3 at 2.74 and 6 at 2.81 Å) and 1 Ca at 3.06 Å", "Zn1": "8 Zn (4 at 2.51 and 4 at 2.55 Å), 2 Ni at 2.70 Å and 2 Ca at 3.36 Å [icosahedron]", "Zn2": "8 Zn (4 at 2.51, 2 at 2.66 and 2 at 2.74 Å), 2 Ni at 2.81 Å and 2 Ca at 3.19 Å [distorted icosahedron]", "Zn3": "8 Zn at 2.55 to 2.74 Å, 1 Ni at 2.74 Å and 3 Ca (2 at 3.22 and 1 at 3.44 Å)"}, "lowest_mixture_of_other_formulas": [{"formula": "Ca2Ni3Zn14", "space_group": "R-3m", "share_of_atoms": 0.667, "formation_energy_eV_per_atom": -0.284, "structure_is_from": "our own calculations"}, {"formula": "Ca4Zn51", "space_group": "R-3", "share_of_atoms": 0.218, "formation_energy_eV_per_atom": -0.196, "structure_is_from": "the Materials Project"}, {"formula": "CaZn5", "space_group": "P6/mmm", "share_of_atoms": 0.115, "formation_energy_eV_per_atom": -0.263, "structure_is_from": "the Materials Project"}], "energy_above_that_mixture_meV_per_atom": 62}, "notes_on_the_results": {"notes": ["No lower state came from starting with parallel or opposed spins.", "Its electrons could fill whole bands, but these overlap the next by at least 1.08 eV."]}, "run_times": {"relaxation_and_ground_state": ["The learned potential PET-OMat, first guess at the structure, which DFT may not use (19 atoms): 13 s on 4 vCPUs (AMD EPYC).", "r²SCAN single point, 3 runs (19 atoms): from 22 s (112 k-points, light settings) to 25 s (32 k-points, spin-polarised) on 4 vCPUs (Intel Xeon), summing to 71 s.", "r²SCAN single point, 8 runs: from 8 s (19 atoms, 112 k-points, spin-polarised, light settings) to 35 s (38 atoms, 64 k-points, spin-polarised, light settings) on 16 vCPUs (Intel Xeon), summing to 2.1 min.", "r²SCAN relaxation (19 atoms, 175 k-points, 5 steps): 11 s on 16 vCPUs (Intel Xeon).", "r²SCAN single point with band energies (19 atoms, 175 k-points, bands at 98 k-points): 22 s on 16 vCPUs (Intel Xeon).", "Together these used 49 vCPU-minutes."]}}